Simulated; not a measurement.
{"formula": "ScNi2Ir", "space_group": "P4/mmm", "property": "relaxed structure and formation energy", "method": {"name": "r²SCAN", "program": "dft", "known_error": "On magnetic metals in our tests, it missed measured formation enthalpies by 0.08 eV per atom and volumes by 2% on average. Its competing phases and elements may have used any of our builds. Put on one zero, their energies agreed within 0.13 meV per atom in nine of ten, but about one magnetic run in fifty ended in another state."}, "notes": ["A learned potential took the relaxation's first steps, and DFT finished it. No distortion of lower symmetry was looked for, except any that an order of spins or orbitals brings, so the crystal may be unstable against one.", "The values with spin–orbit coupling rest on a further run, with no atom moved and the spins started along c. All the others leave it out.", "The hull is built from a list of measured and predicted phases of these elements, in the same method. Most of those were relaxed by a learned potential and then loosely by DFT, which in a few left the potential's cell as it was.", "In our tests the cohesive energies of 22 transition metals missed by 0.4 eV per atom on average, and a compound carries its elements' errors in proportion.", "The states at the Fermi level are averaged over about 0.1 eV.", "The formation energy is relative to hcp Sc (ferromagnetic in r²SCAN, unlike the real metal; the moments lower that metal by about 40 meV per Sc atom), ferromagnetic fcc Ni and fcc Ir.", "Our list of phases has no other structure of this formula, so none was compared.", "r²SCAN can give a metal moments that are too large, or that the real one lacks, and can choose the wrong order."], "values": {"formation_energy_eV_per_atom": -0.477, "energy_above_hull_meV_per_atom": 84, "cohesive_energy_eV_per_atom": 5.59, "band_gap_eV": 0.0, "states_at_fermi_level_per_eV_per_atom": 0.72, "unenhanced_sommerfeld_coefficient_mJ_per_K2_per_mol_of_atoms": 1.69, "density_g_per_cm3": 10.98, "volume_Å3_per_atom": 13.4, "magnetic_order": "ferromagnetic", "kind_of_order_is_decided_in_this_method": true, "net_moment_μB_per_formula_unit": 0.96, "formation_energy_with_spin_orbit_eV_per_atom": -0.471, "band_gap_with_spin_orbit_eV": 0.0, "states_at_fermi_level_with_spin_orbit_per_eV_per_atom": 0.74, "dimensions_of_bonding": 3, "is_polar": false, "nearest_neighbours_Å": {"Ni–Ni": 2.66, "Sc–Ir": 2.66}, "neighbours": {"Sc": "4 Ir at 2.66 Å and 8 Ni at 2.67 Å [cuboctahedron]", "Ni": "4 Ni at 2.66 Å, 4 Sc at 2.67 Å and 4 Ir at 2.67 Å [cuboctahedron]", "Ir": "4 Sc at 2.66 Å and 8 Ni at 2.67 Å [cuboctahedron]"}, "shortest_distances_of_other_pairs_Å": {"Sc–Sc": 3.76, "Ir–Ir": 3.76}, "lowest_mixture_of_other_formulas": [{"formula": "ScIr", "space_group": "Pm-3m", "share_of_atoms": 0.5, "formation_energy_eV_per_atom": -1.122, "structure_is_from": "the Materials Project"}, {"formula": "Ni", "share_of_atoms": 0.5}], "energy_above_that_mixture_meV_per_atom": 84}, "structure": {"cell": {"a": 3.765, "c": 3.783}, "sites": [["Sc", "1a", 0, 0, 0], ["Ni", "2e", 0, 0.5, 0.5], ["Ir", "1c", 0.5, 0.5, 0]], "relaxed_in": "r²SCAN", "before_relaxation": {"source": "a calculated one from the Alexandria database", "space_group": "P4/mmm", "cell": {"a": 3.828, "c": 3.747}, "sites": [["Sc", "1a", 0, 0, 0], ["Ni", "2e", 0, 0.5, 0.5], ["Ir", "1c", 0.5, 0.5, 0]]}}, "run_times": {"relaxation_and_ground_state": ["The learned potential PET-OMat, first guess at the structure, which DFT may not use (4 atoms): 10 s on 4 vCPUs (AMD EPYC).", "r²SCAN single point, 10 runs: from 5 s (4 atoms, 864 k-points, light settings) to 71 s (8 atoms, 432 k-points, spin-polarised, light settings) on 4 vCPUs (AMD EPYC), summing to 4.2 min.", "r²SCAN single point, 3 runs (spin-polarised): from 11 s (8 atoms, 432 k-points, light settings) to 22 s (8 atoms, 1,960 k-points) on 16 vCPUs (AMD EPYC), summing to 54 s.", "r²SCAN relaxation, 2 runs (4 atoms, 686 k-points): 8 s (6 steps) and 12 s (spin-polarised, 4 steps) on 4 vCPUs (AMD EPYC).", "r²SCAN relaxation, 3 runs: from 11 s (4 atoms, 3,920 k-points, 5 steps) to 21 s (8 atoms, 384 k-points, spin-polarised, 6 steps) on 16 vCPUs (AMD EPYC), summing to 46 s.", "r²SCAN single point (8 atoms, 432 k-points, spin-polarised, light settings): 33 s on 4 vCPUs (AMD EPYC).", "r²SCAN single point with band energies (4 atoms, 3,920 k-points, bands at 354 k-points, spin-polarised): 11 s on 16 vCPUs (AMD EPYC).", "r²SCAN single point with density of states (4 atoms, 2,662 k-points, spin-polarised): 20 s on 4 vCPUs (AMD EPYC).", "r²SCAN+SOC single point with density of states (4 atoms, 2,662 k-points): 23 s on 16 vCPUs (AMD EPYC).", "Together these used 58 vCPU-minutes."]}}